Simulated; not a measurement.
{"formula": "K2CeSb2S6", "space_group": "C2/m", "property": "refractive index and optical absorption", "method": {"name": "r²SCAN+rVV10 by independent particles, moved to HSE06's gap, without excitons, local fields, phonons or spin–orbit coupling", "program": "dft", "known_error": "In our tests on 54 crystals with direct gaps over 1.2 eV, it missed the refractive index measured below the gap by 3% on average, while Abbe numbers were about a quarter too high, and absorption near the edge was often only half the measured."}, "notes": ["The onsets share the error of HSE06's gap. In our three tests on gaps that end in an empty f level, HSE06 without spin–orbit coupling lay 0 to 1.1 eV above the measured optical gap.", "Coordinates of k are in the reciprocal axes of the conventional cell.", "The remaining notes are on the crystal's structure and ground state.", "r²SCAN leaves the 4f electron of trivalent Ce at the Fermi level, which can make an insulator a metal. A partly filled 4f shell has several states in r²SCAN, and a calculation can end in one that is up to 0.1 eV per atom above the lowest.", "Without spin–orbit coupling, a narrow gap in r²SCAN+rVV10 of a compound of Sb, Te, Hg or Tl can be too wide as well as too narrow."], "caution": "Some of these results are doubtful; see the notes after them.", "structure": {"cell": {"a": 6.944, "b": 12.079, "c": 7.748, "beta": 107.91}, "sites": [["K", "4g", 0, 0.168, 0], ["Ce", "2c", 0, 0, 0.5], ["Sb", "4h", 0, 0.3313, 0.5], ["S", "4i", 0.2592, 0, 0.2999], ["S", "8j", 0.2324, 0.168, 0.6993]], "relaxed_in": "r²SCAN+rVV10", "starting_structure": "a calculated one from the Alexandria database"}, "values": {"refractive_index_at_long_wavelengths": 2.66, "electronic_permittivity": 7.05, "refractive_index_at_589_nm": 3.19, "refractive_index_at_589_nm_by_polarisation": {"perpendicular to the ab plane": 2.48, "along b": 3.52, "along a": 3.53}, "birefringence_at_long_wavelengths": 0.487, "birefringence_at_589_nm": 1.049, "abbe_number": null, "onset_of_direct_absorption_at_1_per_μm_eV": 1.87, "onset_above_band_gap_eV": 0.39, "onset_of_direct_absorption_at_10_per_μm_eV": 2.05, "direct_absorption_at_589_nm_per_μm": 13, "efficiency_of_an_ideal_solar_cell_0.5_μm_thick_by_direct_absorption_percent": 18.9}, "ground_state": {"method": "r²SCAN+rVV10", "program": "dft", "energy_above_hull_meV_per_atom": 59, "magnetic_order": "none"}, "notes_on_the_results": {"notes": ["Every transition is moved up by 0.91 eV, which makes the least direct gap 1.54 eV, as in HSE06. The band gap in HSE06 is 1.48 eV, and without phonons nothing is absorbed between the two.", "The transition across r²SCAN+rVV10's least direct gap, at the zone-boundary point k = (0, 0, 0.5), is forbidden or nearly so: its Kane energy 2|p|²/m is under 0.01 eV. The first transition at that point whose mean Kane energy is 1 eV or more lies 2.89 eV higher.", "Direct absorption that is under 1 per μm, but can still matter in a thick piece, begins at the least direct gap of 1.54 eV.", "Some polarisation reaches 1 per μm at 1.84 eV, and at 2.28 eV all of them do, a spread of 0.43 eV. The first polarisation lies at 5° from a and the last perpendicular to the ab plane, 85° apart.", "Up to 9 eV, the mean ε₂, smoothed by 0.1 eV, has 5 peaks, of which the lowest in energy and the most prominent are 3.9 at 2.2 eV, 9.7 at 4.2 eV, 12 at 5.2 eV and 5.1 at 8.4 eV.", "Light of 589 nm lies above the direct gap, so the index there is the real part of a complex one, which we haven't tested and which can change fast with the wavelength. The mean index doesn't rise from 656 nm to 486, where it is 3.19 and 2.49, so it has no Abbe number.", "Sunlight (AM1.5G) offers 29.7 mA/cm² above the band gap of 1.48 eV, of which a film 500 nm thick on a mirror, with no reflection at its front, absorbs 17.6 by direct transitions. With only the radiative loss of a perfect absorber with that gap, a film's efficiency would be 18.9%. That is as uncertain as the absorption near the edge.", "The shift exceeds the gap that it corrects, so the strength of the absorption near the edge is uncertain. If p, d or f levels of Sb form a band edge, spin–orbit coupling mixes them, which can brighten a weak or forbidden transition, though not one that parity forbids, and can shrink the spread between polarisations. r²SCAN+rVV10 misplaces the f levels of Ce, so the transitions from or to them are unreliable.", "Spin–orbit coupling, which is left out, narrows the least direct gap by 0.15 eV, and may move the onsets by as much.", "The remaining notes are on the crystal's structure and ground state.", "Its Ce comes out tetravalent, with no moment, which is doubtful in a compound without N, O, F or Cl: in our tests Ce was trivalent in all 30 such compounds that had a gap and a measured structure, though most of their formulas ask for that. So the real crystal, if it exists, may have moments on Ce, and then a narrower gap or none, whatever the method's usual error."]}, "run_times": {"this_property": ["HSE06 single point with band energies (11 atoms, 48 k-points, bands at 5 k-points): 3.5 min on 16 vCPUs (Intel Xeon).", "r²SCAN+rVV10 single point with independent-particle optics (11 atoms, 108 k-points, 116 bands, k·p interpolation between the k-points): 53 s on 4 vCPUs (AMD EPYC).", "r²SCAN+rVV10 single point with independent-particle optics (11 atoms, 108 k-points, 1 k-point for the optics, 30 empty bands): 12 s on 16 vCPUs (AMD EPYC).", "Together these used 64 vCPU-minutes."]}}